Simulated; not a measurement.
{"title": "First ligand exchange, on α-cristobalite SiO₂(101) with 4.9 single silanols per nm²: Co(acac)₃ binds at O–H and loses acac as Hacac", "sort": "first ligand exchange", "process": "Steps of this sort occur in a precursor's half-cycle of atomic layer deposition. These molecules and this surface are one of many combinations that were calculated for comparison, and need not be a working process.", "equation": "O–H* + Co(acac)₃ → O–Co(acac)₂* + Hacac", "notation": "A star marks what is bound to the surface. acac is acetylacetonato.", "surface": "α-cristobalite SiO₂(101) with 4.9 single silanols per nm²", "molecules": ["Co(acac)₃, tris(acetylacetonato)cobalt", "Hacac, acetylacetone (enol)"], "series": [{"series": "on α-cristobalite SiO₂(101) with 4.9 single silanols per nm²: M(acac)₃ binds at O–H and loses acac as Hacac", "what_changes": "the central atom M", "here": "Co"}, {"series": "on α-cristobalite SiO₂(101) with 4.9 single silanols per nm²: a precursor of Co binds at O–H and loses acac as Hacac", "what_changes": "the rest of the precursor", "here": "Co(acac)₃"}], "method": {"slab": "The slab was cut from the bulk crystal, with two sheets of tetrahedra. Its lowest layers are held at the bulk's places, and their cut bonds are capped with H. Its top was annealed with the learned potential PET-MAD-S 1.6, and r²SCAN+rVV10 then chose among several forms. The cell has r²SCAN+rVV10's own lattice constants. For this record DFT relaxed all but the 40 held atoms of the slab's 112 (Si₃₂H₁₆O₆₄), in a periodic cell of 12.86 by 12.86 Å at 99° (1.63 nm²) that is 27.5 Å high.", "dft": "Plane-wave PAW DFT in our DFT code, with a cutoff of 540 eV (around which the plane waves fade out), the Γ point alone, Gaussian smearing of 0.01 eV and a dipole correction. Each gas is one molecule in a box, at the same cutoff. Structures were converged on r²SCAN+rVV10's own forces, to 0.03 eV/Å unless a doubt says otherwise, by our optimiser, in which a learned potential only chooses the next point. Each energy is then a single point with a search for lower electronic states, magnetic ones included. The values in HSE06-D3(BJ), rev-vdW-DF2, RPBE and ωB97M-V are such single points on r²SCAN+rVV10's structures, and not those methods' own minima or saddles. RPBE has no dispersion term, so can put a state that dispersion binds, as it does a large adsorbed molecule, far too high.", "search": "Paths were searched with the potential PET-MAD (PET-MAD-S 1.6, learned from r²SCAN without spin), with D3(BJ) added. From 16 choices of reacting atoms it relaxed 220 poses with the bonds half made, tried to climb from 32 of them to saddles, and drove the bonds from 20 other starts, and found 26 paths, repeats included. The choices were of these sorts: at an OH bonded to one Si, with that group's own hydrogen; at an OH bonded to one Si, with the proton of a neighbour, an OH bonded to one Si; at an OH bonded to one Si, with that group's own hydrogen, from a start that also touches an OH bonded to one Si. A second learned potential made 169 further searches for saddles and relaxed 200 poses of the adsorbed gas. The path that is given began as the second potential's proposal. 5 of the lowest paths were then tried in DFT. Each saddle has a negative curvature in DFT, and was followed down on both sides. A lower path, or another reaction altogether, may exist. Any barrier between the gas and the path's start wasn't searched for in DFT.", "zero_point_terms": "They are harmonic, from the vibrations of 15 atoms at and around the reacting bonds, with all the others held. Each is for r²SCAN+rVV10's own states, and needn't suit a method whose value is between others. None is given for a value whose free molecule isn't wholly among those atoms.", "warnings": "The optimiser's points go through the program's interface for dynamics, which can warn of a trajectory's energy whenever the search jumps to an unrelated structure. A real change of electronic state at a given structure shows against its single point, and is then listed as a doubt."}, "known_errors": ["This sort of step missed our check against measurements. Against 4 measured apparent activation energies, of silanes with silica's OH and of water with Al–CH₃, with zero-point terms added, r²SCAN+rVV10 was off by 0.27 eV on average (31% of their mean size), and too low in 2. On the same structures the error was 0.26 eV (30%) in HSE06-D3(BJ), 0.28 eV (33%) in rev-vdW-DF2, 0.48 eV (56%) in RPBE. Of 5 differences over 0.3 eV between those cases, r²SCAN+rVV10 had the right sign in 3, and was off by 0.45 eV (55%) on average. One reference was measured in supercritical CO₂, and one is our slope through two measured rates. No barrier of a metal precursor, or on a nitride, was checked. As a rough test of energies, one molecule's ligand exchanges in r²SCAN+rVV10 released this share of a whole cycle's measured heat, which includes the film's condensation: 72% for Al₂O₃.", "In 97 random steps of this kind, searched with one potential, a second search with twice the tries found a path more than 0.1 eV lower, or one with no barrier, in 16, where barriers averaged 0.9 eV. Three slower ones hadn't ended, and neither search can find a mechanism that wasn't among its routes.", "On our structures, mostly of non-metals, VASP's single points repeated 133 of r²SCAN+rVV10's barriers to 0.008 eV on average (1% of their mean size), and 159 reaction energies to 0.012 eV (1%). A finer k-mesh moved such values by under 0.01 eV on average (under 1%), and by 0.17 eV at most.", "Energies are electronic ones, extrapolated to no smearing, with no zero-point, thermal or entropy terms and no spin–orbit coupling. They hold for this slab and coverage, and the slab's size wasn't varied for this case."], "doubts": ["Some of these results are doubtful; see the notes after them."], "reacting_bonds": {"site_and_mechanism": "at an OH bonded to one Si, with that group's own hydrogen, from a start that also touches an OH bonded to one Si (as the search began, since a pair that it drew together doesn't meet on the path)", "bonds_to_form": ["H109–O130", "Co113–O105"], "bonds_to_break": ["O105–H109"], "pairs_that_the_search_drew_together": ["Co113–O98"], "bonds_free_to_break_or_stay": ["Co113–O130", "Co113–O134"]}, "outcome": "Two saddles were found on the path. The path's largest rise is from the adsorbed complex to the products apart.", "values": [{"quantity": "barrier", "definition": "The energy of saddle 1 less that of the adsorbed complex. It's the path's largest rise from a minimum to a later saddle. The path itself starts 0.17 eV above the latter, and no barrier between those two was calculated.", "eV": {"r²SCAN+rVV10": 1.45, "HSE06-D3(BJ)": 1.32, "rev-vdW-DF2": 1.41, "RPBE": 1.31, "ωB97M-V": 1.49}, "agreement": "The slab's 4 methods with dispersion span 0.17 eV, or 12% of r²SCAN+rVV10's value.", "zero_point_term_to_add_eV": {"r²SCAN+rVV10": -0.03}}, {"quantity": "saddle's energy from the gas", "definition": "The energy of saddle 1 less that of the reactants apart. It's negative where the saddle lies below the gas's level.", "eV": {"r²SCAN+rVV10": 0.01, "HSE06-D3(BJ)": -0.12, "rev-vdW-DF2": 0.19, "RPBE": 1.64, "ωB97M-V": 0.01}, "agreement": "The slab's 4 methods with dispersion disagree on the sign, and span 0.31 eV."}, {"quantity": "reverse barrier", "definition": "The energy of saddle 1 less that of the path's end. It's the largest such rise on the way back from the path's end.", "eV": {"r²SCAN+rVV10": 1.13, "HSE06-D3(BJ)": 1.06, "rev-vdW-DF2": 1.11, "RPBE": 0.58, "ωB97M-V": 1.29}, "agreement": "The slab's 4 methods with dispersion span 0.23 eV, or 20% of r²SCAN+rVV10's value.", "zero_point_term_to_add_eV": {"r²SCAN+rVV10": -0.06}}, {"quantity": "largest rise", "definition": "Each method's own largest rise from one state to a later one, between the reactants and the products, among the states that it calculated. In r²SCAN+rVV10 it's from the adsorbed complex to the products apart.", "eV": {"r²SCAN+rVV10": 1.84, "HSE06-D3(BJ)": 1.58, "rev-vdW-DF2": 1.68, "RPBE": 1.64, "ωB97M-V": 1.88}, "agreement": "The slab's 4 methods with dispersion span 0.30 eV, or 16% of r²SCAN+rVV10's value."}, {"quantity": "adsorption energy", "definition": "The energy of the adsorbed complex less that of the reactants apart. It's negative where the gas binds, before it reacts. Only places near the reacting sites were searched.", "eV": {"r²SCAN+rVV10": -1.44, "HSE06-D3(BJ)": -1.44, "rev-vdW-DF2": -1.22, "RPBE": 0.33, "ωB97M-V": -1.49}, "agreement": "The slab's 4 methods with dispersion agree on the sign, and span 0.27 eV, or 19% of r²SCAN+rVV10's value. RPBE, without dispersion, has the opposite sign to r²SCAN+rVV10."}, {"quantity": "reaction energy", "definition": "The energy of the products apart less that of the reactants apart. It's negative where the step releases energy. The surface after was relaxed from this path's end, and may not be in its lowest form.", "eV": {"r²SCAN+rVV10": 0.4, "HSE06-D3(BJ)": 0.14, "rev-vdW-DF2": 0.46, "RPBE": 1.0, "ωB97M-V": 0.39}, "agreement": "The slab's 4 methods with dispersion agree on the sign, and span 0.32 eV, or 80% of r²SCAN+rVV10's value. RPBE, without dispersion, has the same sign as r²SCAN+rVV10."}, {"quantity": "reaction energy to the lowest product found", "definition": "The same equation's energy, to the lowest product of a separate search over sites and conformers, which a learned potential proposed and DFT relaxed. No path to that product was calculated. This case's series take this value. Its route or site, before it relaxed: at an OH bonded to one Si, with that group's own hydrogen, from a start that also touches an OH bonded to one Si. In it O98 is bonded to Si74 and Co113; O105 is bonded to H109, Si81 and Co113; Co113 is bonded to O116, O144, O98, O148, O120 and O105. It's the lower of the two in r²SCAN+rVV10, but in RPBE the product of the plain reaction energy lies lower.", "eV": {"r²SCAN+rVV10": -0.04, "HSE06-D3(BJ)": -0.18, "rev-vdW-DF2": 0.09, "RPBE": 1.14, "ωB97M-V": -0.2}, "agreement": "The slab's 4 methods with dispersion disagree on the sign, and span 0.29 eV. RPBE, without dispersion, has the opposite sign to r²SCAN+rVV10."}, {"quantity": "reaction energy before anything leaves", "definition": "The energy of the path's end less that of the reactants apart.", "eV": {"r²SCAN+rVV10": -1.11, "HSE06-D3(BJ)": -1.18, "rev-vdW-DF2": -0.91, "RPBE": 1.06, "ωB97M-V": -1.28}, "agreement": "The slab's 4 methods with dispersion agree on the sign, and span 0.37 eV, or 33% of r²SCAN+rVV10's value. RPBE, without dispersion, has the opposite sign to r²SCAN+rVV10."}, {"quantity": "desorption energy of what leaves", "definition": "The energy of the products apart less that of the path's end. It includes the surface's relaxation afterwards, and no barrier to it was searched for.", "eV": {"r²SCAN+rVV10": 1.51, "HSE06-D3(BJ)": 1.33, "rev-vdW-DF2": 1.37, "RPBE": -0.06, "ωB97M-V": 1.67}, "agreement": "The slab's 4 methods with dispersion agree on the sign, and span 0.34 eV, or 23% of r²SCAN+rVV10's value. RPBE, without dispersion, has the opposite sign to r²SCAN+rVV10."}], "notes": ["Where two minima follow each other on the path, the saddle between them wasn't located. They can differ in conformation or in bonding.", "The first search's path had its top at +0.01 eV from the reactants apart in r²SCAN+rVV10, and a saddle at which none of the step's bonds was clearly changing. So the search was repeated from another seed. That gave a path whose saddles and end reach +0.01 eV, and whose last energy, with any further reactions, is +0.40 eV. It was less sound or not clearly better, so this record gives the first. The first's last energy is +0.40 eV.", "No rate is given, since the barrier or the vibrations that were calculated don't support one."], "states": {"about": "All of these are r²SCAN+rVV10's, unless a key names another method. An atom's number is its place in the cell, and a bonded neighbour is any atom within about 1.3 times the sum of the covalent radii, which at a saddle can be a mere contact. Energies count from the surface before the step, with any arriving gas far away. An imaginary wavenumber is from DFT's curvature along a direction that the optimiser's model gave, so its size is a lower limit. Stiff vibrations are the harmonic ones above 1300 cm⁻¹, of the atoms around the reacting bonds alone. A slab's gap and edges are those of the whole thin slab at its k-points, surface states and underside included, so they aren't the material's own. Where a molecule has no bound empty level, its LUMO is a state of its box. The dipole is the whole cell's, and is positive where its positive end is on top.", "in_order": [{"state": "the surface before the step", "is": "a minimum", "lengths_Å": {"O105–H109": 0.96}, "stiff_vibrations_per_cm": [3731, 3802], "bonded_neighbours_Å": {"O98": "H102 0.97, Si74 1.63", "O105": "H109 0.96, Si81 1.63", "H109": "O105 0.96"}, "bader_charges_e": {"O98": -1.46, "O105": -1.45, "H109": 0.62}, "gap_eV": {"r²SCAN+rVV10": 6.72, "HSE06-D3(BJ)": 7.77}, "band_edges_from_the_vacuum_eV": {"r²SCAN+rVV10": {"highest_filled": -8.31, "lowest_empty": -1.59}, "HSE06-D3(BJ)": {"highest_filled": -9.17, "lowest_empty": -1.4}}, "dipole_e_Å": -0.08}, {"state": "the arriving gas", "is": "a molecule of CoC₁₅H₂₁O₆", "lengths_Å": {"Co113–O130": 1.88, "Co113–O134": 1.88}, "stiff_vibrations_per_cm": [1450, 1563], "bonded_neighbours_Å": {"Co113": "O144 1.88, O134 1.88, O130 1.88, O148 1.88, O120 1.88, O116 1.88", "O130": "C129 1.27, Co113 1.88", "O134": "C132 1.27, Co113 1.88"}, "bader_charges_e": {"Co113": 1.56, "O130": -1.14, "O134": -1.14}, "homo_lumo_gap_eV": {"r²SCAN+rVV10": 3.01, "HSE06-D3(BJ)": 4.49}}, {"state": "the adsorbed complex", "is": "a minimum off the path, the lowest that was found with the gas whole, which may lie at another site", "energy_eV": -1.44, "lengths_Å": {"Co113–O130": 1.87, "Co113–O134": 1.87, "O120–H102": 1.73, "O148–H110": 1.76}, "stiff_vibrations_per_cm": [1429, 1546, 3447, 3702], "bonded_neighbours_Å": {"H102": "O98 0.98", "H110": "O106 0.98", "Co113": "O144 1.86, O134 1.87, O130 1.87, O116 1.88, O120 1.89, O148 1.89", "O120": "C118 1.29, Co113 1.89", "O130": "C129 1.28, Co113 1.87", "O134": "C132 1.27, Co113 1.87", "O148": "C146 1.29, Co113 1.89"}, "bader_charges_e": {"H102": 0.67, "H110": 0.66, "Co113": 1.55, "O120": -1.18, "O130": -1.15, "O134": -1.14, "O148": -1.17, "sum over the atoms from the gas": 0.08}, "gap_eV": {"r²SCAN+rVV10": 2.72, "HSE06-D3(BJ)": 4.2}, "dipole_e_Å": 0.71}, {"state": "the path's start", "is": "a minimum", "energy_eV": -1.26, "lengths_Å": {"H109–O130": 2.31, "Co113–O105": 3.99, "O105–H109": 0.97, "Co113–O98": 3.89, "Co113–O130": 1.91, "Co113–O134": 1.87}}, {"state": "saddle 1", "is": "a saddle", "energy_eV": 0.01, "lengths_Å": {"H109–O130": 1.67, "Co113–O105": 2.88, "O105–H109": 0.97, "Co113–O98": 4.17, "Co113–O130": 2.92, "Co113–O134": 1.89}, "angles_deg": {"O105–H109–O130": 164, "Co113–O130–H109": 69, "H109–O105–Co113": 74, "O130–Co113–O105": 54, "O134–Co113–O105": 110}, "imaginary_wavenumber_per_cm": 39, "stiff_vibrations_per_cm": [1434, 1563, 3538, 3579], "bonded_neighbours_Å": {"O98": "H102 0.97, Si74 1.62", "O105": "H109 0.97, Si81 1.61", "H109": "O105 0.97", "Co113": "O116 1.82, O120 1.85, O144 1.85, O148 1.87, O134 1.89", "O130": "C129 1.27", "O134": "C132 1.27, Co113 1.89"}, "bader_charges_e": {"O98": -1.49, "O105": -1.5, "H109": 0.66, "Co113": 1.56, "O130": -1.27, "O134": -1.17}, "gap_eV": {"r²SCAN+rVV10": 1.84, "HSE06-D3(BJ)": 3.13}, "dipole_e_Å": 0.81}, {"state": "intermediate 1", "is": "a minimum", "energy_eV": -0.77, "lengths_Å": {"H109–O130": 1.42, "Co113–O105": 1.96, "O105–H109": 1.04, "Co113–O98": 4.35, "Co113–O130": 3.41, "Co113–O134": 1.92}}, {"state": "intermediate 2", "is": "a minimum", "energy_eV": -0.8, "lengths_Å": {"H109–O130": 1.43, "Co113–O105": 1.96, "O105–H109": 1.04, "Co113–O98": 4.36, "Co113–O130": 3.42, "Co113–O134": 1.92}}, {"state": "saddle 2", "is": "a saddle", "energy_eV": -0.64, "lengths_Å": {"H109–O130": 1.0, "Co113–O105": 1.9, "O105–H109": 1.82, "Co113–O98": 4.28, "Co113–O130": 3.51, "Co113–O134": 1.97}, "angles_deg": {"O105–H109–O130": 142, "Co113–O130–H109": 18, "H109–O105–Co113": 88, "O130–Co113–O105": 49, "O134–Co113–O105": 84}, "imaginary_wavenumber_per_cm": 48, "stiff_vibrations_per_cm": [1331, 1374, 1554, 3125, 3632], "bonded_neighbours_Å": {"O98": "H102 0.97, Si74 1.61", "O105": "Si81 1.59, Co113 1.90", "H109": "O130 1.00", "Co113": "O144 1.85, O148 1.85, O116 1.88, O105 1.90, O120 1.91, O134 1.97", "O130": "H109 1.00, C129 1.32", "O134": "C132 1.26, Co113 1.97"}, "bader_charges_e": {"O98": -1.49, "O105": -1.46, "H109": 0.68, "Co113": 1.58, "O130": -1.22, "O134": -1.2}, "gap_eV": {"r²SCAN+rVV10": 2.05, "HSE06-D3(BJ)": 3.27}, "dipole_e_Å": 1.31}, {"state": "intermediate 3", "is": "a minimum", "energy_eV": -1.11, "lengths_Å": {"H109–O130": 1.0, "Co113–O105": 1.88, "O105–H109": 3.08, "Co113–O98": 4.18, "Co113–O130": 4.08, "Co113–O134": 1.94}}, {"state": "the path's end", "is": "a minimum", "energy_eV": -1.11, "lengths_Å": {"H109–O130": 1.0, "Co113–O105": 1.88, "O105–H109": 3.08, "Co113–O98": 4.18, "Co113–O130": 4.08, "Co113–O134": 1.94}, "stiff_vibrations_per_cm": [1354, 1509, 1533, 3113, 3537], "bonded_neighbours_Å": {"O98": "H102 0.97, Si74 1.61", "O105": "Si81 1.60, Co113 1.88", "H109": "O130 1.00", "Co113": "O148 1.84, O144 1.86, O116 1.88, O105 1.88, O120 1.90, O134 1.94", "O130": "H109 1.00, C129 1.31", "O134": "C132 1.27, Co113 1.94"}, "bader_charges_e": {"O98": -1.5, "O105": -1.46, "H109": 0.65, "Co113": 1.57, "O130": -1.18, "O134": -1.19}, "gap_eV": {"r²SCAN+rVV10": 2.65, "HSE06-D3(BJ)": 3.97}, "dipole_e_Å": 1.13}, {"state": "the surface after the step", "is": "a minimum", "lengths_Å": {"Co113–O105": 1.84, "Co113–O98": 4.16}, "stiff_vibrations_per_cm": [3559], "bonded_neighbours_Å": {"O98": "H102 0.97, Si74 1.63", "O105": "Si81 1.60, Co113 1.84", "Co113": "O148 1.84, O105 1.84, O144 1.84, O116 1.87, O120 1.88"}, "bader_charges_e": {"O98": -1.49, "O105": -1.45, "Co113": 1.55}, "gap_eV": {"r²SCAN+rVV10": 1.9, "HSE06-D3(BJ)": 3.24}, "band_edges_from_the_vacuum_eV": {"r²SCAN+rVV10": {"highest_filled": -5.45, "lowest_empty": -3.55}, "HSE06-D3(BJ)": {"highest_filled": -6.15, "lowest_empty": -2.92}}, "dipole_e_Å": 1.04}, {"state": "the leaving gas", "is": "a molecule of C₅H₈O₂", "lengths_Å": {"H109–O130": 1.03}, "stiff_vibrations_per_cm": [1336, 1555, 1634, 2615], "bonded_neighbours_Å": {"H109": "O130 1.03", "O130": "H109 1.03, C129 1.32", "O134": "C132 1.25"}, "bader_charges_e": {"H109": 0.64, "O130": -1.2, "O134": -1.2}, "homo_lumo_gap_eV": {"r²SCAN+rVV10": 4.08, "HSE06-D3(BJ)": 4.96}}]}, "structures": {"about": "Positions in Å of the reacting groups and the atoms that hold them, with the vacuum along +z. The slab is periodic in its plane, so two bonded atoms may be printed a cell apart. The minima and saddles are r²SCAN+rVV10's.", "the path's start": "Si74 1.20 10.62 12.37; Si81 5.06 12.19 12.74; O98 1.28 11.37 13.79; H102 1.73 11.08 14.60; O105 4.87 11.29 14.09; H109 4.20 11.55 14.74; Co113 2.70 12.24 17.31; C114 2.53 15.79 19.41; C115 2.07 14.64 18.56; O116 2.96 13.74 18.38; C117 0.78 14.62 18.04; C118 0.27 13.59 17.25; C119 -1.17 13.62 16.82; O120 0.92 12.56 16.86; H121 3.38 16.28 18.92; H122 1.74 16.52 19.57; H123 2.88 15.41 20.37; H124 0.13 15.45 18.27; H125 -1.51 14.63 16.64; H126 -1.78 13.19 17.61; H127 -1.30 13.01 15.92; C128 2.14 8.50 15.53; C129 2.26 9.55 16.58; O130 2.56 10.73 16.15; C131 2.00 9.22 17.90; C132 1.93 10.14 18.96; C133 1.58 9.66 20.34; O134 2.14 11.38 18.87; H135 2.97 8.56 14.82; H136 2.11 7.50 15.95; H137 1.22 8.66 14.96; H138 1.78 8.19 18.12; H139 1.25 8.62 20.34; H140 0.81 10.30 20.76; H141 2.46 9.76 20.98; C142 6.79 11.79 17.84; C143 5.48 12.35 17.38; O144 4.45 11.69 17.72; C145 5.46 13.51 16.58; C146 4.35 13.94 15.86; C147 4.45 15.15 15.01; O148 3.21 13.34 15.84; H149 7.09 11.01 17.14; H150 6.68 11.34 18.82; H151 7.56 12.56 17.85; H152 6.39 14.04 16.44; H153 3.66 15.86 15.29; H154 4.27 14.89 13.96; H155 5.42 15.64 15.09", "saddle 1": "Si74 1.24 10.56 12.37; Si81 5.09 12.30 12.80; O98 1.32 11.17 13.87; H102 2.02 10.86 14.47; O105 5.02 11.70 14.29; H109 4.46 10.96 14.56; Co113 3.93 12.43 16.86; C114 2.80 14.93 19.87; C115 2.66 13.96 18.73; O116 3.79 13.51 18.32; C117 1.41 13.62 18.24; C118 1.20 12.69 17.22; C119 -0.18 12.34 16.75; O120 2.14 12.06 16.63; H121 3.34 15.81 19.52; H122 1.83 15.23 20.26; H123 3.39 14.48 20.66; H124 0.55 14.10 18.68; H125 -0.93 13.01 17.16; H126 -0.41 11.31 17.06; H127 -0.20 12.35 15.66; C128 1.99 8.06 15.48; C129 2.81 9.13 16.16; O130 3.43 9.95 15.41; C131 2.85 9.11 17.56; C132 3.61 9.94 18.39; C133 3.80 9.52 19.83; O134 4.20 11.02 18.10; H135 2.63 7.46 14.83; H136 1.49 7.40 16.18; H137 1.24 8.53 14.84; H138 2.34 8.29 18.04; H139 3.31 8.58 20.06; H140 3.43 10.31 20.49; H141 4.87 9.42 20.02; C142 7.89 13.15 16.05; C143 6.44 13.43 16.27; O144 5.78 12.50 16.82; C145 5.89 14.65 15.87; C146 4.52 14.88 15.76; C147 4.02 16.28 15.58; O148 3.62 13.97 15.84; H149 7.96 12.50 15.17; H150 8.30 12.60 16.90; H151 8.46 14.05 15.86; H152 6.55 15.46 15.60; H153 3.92 16.71 16.59; H154 3.05 16.31 15.11; H155 4.73 16.90 15.04", "saddle 2": "Si74 1.24 10.57 12.35; Si81 5.05 12.33 12.93; O98 1.16 11.10 13.87; H102 1.92 11.47 14.35; O105 4.71 11.76 14.37; H109 4.04 10.29 15.20; Co113 4.51 12.68 16.02; C114 3.61 14.47 19.65; C115 3.40 13.73 18.36; O116 4.46 13.45 17.74; C117 2.10 13.39 17.96; C118 1.79 12.67 16.80; C119 0.37 12.30 16.52; O120 2.65 12.27 15.94; H121 4.17 15.39 19.44; H122 2.68 14.71 20.15; H123 4.23 13.87 20.32; H124 1.28 13.69 18.60; H125 -0.29 12.62 17.33; H126 0.29 11.23 16.37; H127 0.06 12.77 15.58; C128 1.98 7.84 15.74; C129 2.93 8.93 16.09; O130 3.47 9.48 15.03; C131 3.21 9.29 17.39; C132 4.16 10.28 17.72; C133 4.49 10.54 19.16; O134 4.79 10.89 16.82; H135 2.48 7.09 15.12; H136 1.56 7.36 16.62; H137 1.18 8.25 15.12; H138 2.70 8.75 18.18; H139 3.61 10.48 19.79; H140 4.98 11.51 19.25; H141 5.19 9.77 19.49; C142 8.35 14.10 16.18; C143 6.87 14.09 16.03; O144 6.34 12.93 16.08; C145 6.17 15.28 15.84; C146 4.81 15.36 15.55; C147 4.14 16.70 15.51; O148 4.04 14.34 15.37; H149 8.81 13.69 15.28; H150 8.64 13.46 17.02; H151 8.74 15.11 16.33; H152 6.71 16.21 15.88; H153 4.10 17.09 16.53; H154 3.13 16.63 15.12; H155 4.72 17.40 14.91", "the path's end": "Si74 1.18 10.62 12.35; Si81 4.99 12.11 12.80; O98 1.22 11.25 13.83; H102 2.03 11.30 14.37; O105 4.77 11.15 14.05; H109 3.16 8.91 15.43; Co113 4.84 11.46 15.91; C114 4.57 12.27 19.96; C115 4.13 12.03 18.55; O116 5.06 11.70 17.75; C117 2.78 12.16 18.21; C118 2.25 11.93 16.94; C119 0.77 12.03 16.74; O120 2.94 11.63 15.91; H121 5.37 13.01 19.97; H122 3.76 12.61 20.60; H123 4.98 11.35 20.37; H124 2.09 12.44 19.00; H125 0.25 12.24 17.67; H126 0.40 11.09 16.30; H127 0.54 12.80 16.00; C128 2.72 5.75 15.51; C129 3.28 7.09 15.80; O130 2.65 8.08 15.22; C131 4.40 7.30 16.59; C132 5.01 8.57 16.72; C133 6.29 8.71 17.46; O134 4.46 9.57 16.15; H135 2.89 5.54 14.45; H136 3.18 4.98 16.11; H137 1.63 5.75 15.64; H138 4.88 6.44 17.04; H139 6.47 7.86 18.11; H140 6.30 9.65 18.02; H141 7.11 8.78 16.74; C142 8.95 11.69 15.68; C143 7.52 12.13 15.81; O144 6.67 11.18 15.82; C145 7.22 13.49 15.87; C146 5.92 13.99 15.78; C147 5.67 15.46 15.75; O148 4.86 13.29 15.68; H149 9.16 11.54 14.62; H150 9.11 10.74 16.18; H151 9.64 12.45 16.04; H152 8.04 14.19 15.88; H153 5.05 15.73 16.61; H154 5.09 15.71 14.85; H155 6.58 16.04 15.75"}, "notes_on_the_results": {"doubts": ["The single point of the lowest product has a force of 0.16 eV/Å, where the run that made its structure had 0.03.", "At saddle 1 none of the step's own bonds is clearly forming or breaking: each is either well beyond a bond's length or little changed by the unstable mode, in which O130 moves most. So it's either a very loose saddle or that of another motion on the way, such as a group's turning. Values that rest on it are this path's, and a better path may lie lower.", "The single point of saddle 1, whose energy is the one used, lies 0.07 eV below the run that made its structure, so the two are probably in different electronic states.", "The single point of intermediate 2 has a force of 0.09 eV/Å, where the run that made its structure had 0.01.", "The single point of saddle 2 has a force of 0.14 eV/Å, where the run that made its structure had 0.03."]}, "run_times": ["search for the step's paths with the learned potential PET-MAD and D3(BJ), 2 runs (155 atoms): 7,038 to 10,295 s each on 16 vCPUs (Intel Xeon).", "first guesses at the step's saddles with the learned potential PET-MAD and D3(BJ), 2 runs (155 atoms): 561 to 764 s each on 16 vCPUs (AMD EPYC, Intel Xeon).", "searches for saddles and their ends with a learned potential, and not DFT, 6 runs (155 atoms): 19 to 517 s each on one shared H100.", "turning groups about their bonds, with no energies, 2 runs: 3 s each on 4 vCPUs (Intel Xeon).", "relaxations with a learned potential, and not DFT, 3 runs (140 to 155 atoms): 35 to 106 s each on one shared H100.", "checks of the proposed structures with the learned potential PET-MAD and D3(BJ), 3 runs (155 atoms): 172 to 837 s each on 8 vCPUs (AMD EPYC, Intel Xeon).", "r²SCAN+rVV10 relaxation in our DFT code, with the learned potential PET-MAD choosing the steps, 24 runs (112 to 155 atoms): 40 to 1,193 s each on 16 vCPUs (AMD EPYC, Intel Xeon).", "r²SCAN+rVV10 single point in our DFT code, with a search for lower electronic states, 32 runs (112 to 155 atoms): 43 to 1,526 s each on 16 vCPUs (AMD EPYC, AMD EPYC 9755, Intel Xeon, Intel Xeon 6975P-C, Intel Xeon Platinum 8488C).", "r²SCAN+rVV10 relaxation of a molecule in our DFT code, with the learned potential PET-MAD choosing the steps (43 atoms): 285 s on 16 vCPUs (Intel Xeon).", "r²SCAN+rVV10 single point of a molecule in our DFT code, with a search for lower electronic states (43 atoms): 278 s on 16 vCPUs (Intel Xeon 6975P-C).", "r²SCAN+rVV10 search for saddles and their ends in our DFT code, with the learned potential PET-MAD choosing the steps, 6 runs (155 atoms): 809 to 6,207 s each on 16 vCPUs (AMD EPYC, Intel Xeon).", "search for the lowest product with the learned potential PET-MAD and D3(BJ) (155 atoms): 810 s on 16 vCPUs (Intel Xeon).", "r²SCAN+rVV10 relaxation of a molecule in our DFT code, with the learned potential PET-MAD choosing the steps, 4 runs (15 atoms): 28 to 68 s each on 8 vCPUs (AMD EPYC, Intel Xeon).", "r²SCAN+rVV10 single point of a molecule in our DFT code, with a search for lower electronic states, 4 runs (15 atoms): 28 to 90 s each on 8 vCPUs (AMD EPYC, Intel Xeon).", "rev-vdW-DF2 single point in our DFT code, with a search for lower electronic states, 2 runs (112 to 140 atoms): 34 to 141 s each on 16 vCPUs (AMD EPYC, Intel Xeon 6975P-C).", "RPBE single point in our DFT code, with a search for lower electronic states, 2 runs (112 to 140 atoms): 29 to 88 s each on 16 vCPUs (AMD EPYC, Intel Xeon 6975P-C).", "HSE06-D3(BJ) single point in our DFT code, with a search for lower electronic states (140 atoms): 70 s on one H100.", "ωB97M-V single point in our DFT code, with a search for lower electronic states (140 atoms): 59 s on one H100.", "rev-vdW-DF2 single point of a molecule in our DFT code, with a search for lower electronic states (43 atoms): 56 s on 16 vCPUs (Intel Xeon 6975P-C).", "RPBE single point of a molecule in our DFT code, with a search for lower electronic states (43 atoms): 59 s on 16 vCPUs (AMD EPYC 9755).", "HSE06-D3(BJ) single point of a molecule in our DFT code, with a search for lower electronic states (43 atoms): 18 s on one H100.", "ωB97M-V single point of a molecule in our DFT code, with a search for lower electronic states (43 atoms): 42 s on one H100.", "rev-vdW-DF2 single point of a molecule in our DFT code, with a search for lower electronic states, 2 runs (15 atoms): 25 to 57 s each on 8 vCPUs (AMD EPYC 9755, Intel Xeon).", "RPBE single point of a molecule in our DFT code, with a search for lower electronic states, 2 runs (15 atoms): 12 to 23 s each on 8 vCPUs (AMD EPYC, Intel Xeon).", "HSE06-D3(BJ) single point of a molecule in our DFT code, with a search for lower electronic states, 2 runs (15 atoms): 32 to 68 s each on 8 vCPUs (AMD EPYC, Intel Xeon).", "ωB97M-V single point of a molecule in our DFT code, with a search for lower electronic states, 2 runs (15 atoms): 105 to 190 s each on 8 vCPUs (AMD EPYC 9755, Intel Xeon).", "HSE06-D3(BJ) single point in our DFT code, with a search for lower electronic states (112 atoms): 18 s on one H200.", "ωB97M-V single point in our DFT code, with a search for lower electronic states (112 atoms): 29 s on one H200.", "rev-vdW-DF2 single points on 5 structures in our DFT code, with a search for lower electronic states, 2 runs (155 atoms): 1,320 to 1,344 s each on 16 vCPUs (Intel Xeon, Intel Xeon Platinum 8488C).", "RPBE single points on 5 structures in our DFT code, with a search for lower electronic states, 2 runs (155 atoms): 1,057 to 2,189 s each on 16 vCPUs (Intel Xeon, Intel Xeon 6975P-C).", "HSE06-D3(BJ) single points on 5 structures in our DFT code, with a search for lower electronic states (155 atoms): 232 s on one H100.", "ωB97M-V single points on 5 structures in our DFT code, with a search for lower electronic states, 2 runs (155 atoms): 554 to 768 s each on one H100.", "r²SCAN+rVV10 force constants by finite differences in our DFT code, 13 runs (43 to 155 atoms): 234 to 2,960 s each on 16 vCPUs (AMD EPYC, AMD EPYC 9755, Intel Xeon, Intel Xeon 6975P-C, Intel Xeon Platinum 8488C).", "r²SCAN+rVV10 force constants by finite differences in our DFT code, 2 runs (15 atoms): 106 to 313 s each on 8 vCPUs (AMD EPYC, Intel Xeon).", "HSE06-D3(BJ) single points on 5 structures in our DFT code, with a search for lower electronic states (155 atoms): 7,243 s on 16 vCPUs (Intel Xeon 6975P-C)."]}